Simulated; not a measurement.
{"material": "amorphous HfO₂", "defect": "Ti in place of Hf", "method": "These results are calculated by density functional theory, in the hybrid HSE06 unless a key names another functional. The film is modelled by 6 periodic cells, with no surface, which were chosen from 12 for a low energy and a wide gap. First the learned potential PET-MAD-S 1.6 quenched them from the melt at about 70 K/ps, with springs to keep hot anions from pairing. r²SCAN then aged each by keeping whichever of over 100 local disturbances lowered it, and r²SCAN+rVV10 relaxed it to zero stress. Plain r²SCAN then relaxed its atoms once more. Each site is a random Hf atom of a cell. The film only relaxes about the defect, and isn't melted or annealed with it, so an impurity that was there during growth may be bonded otherwise. Our plane-wave PAW DFT code relaxed each charge at fixed volume and spin, first in r²SCAN (500 eV) from distorted starts and from the neighbouring charges' structures, and then in HSE06 (450 eV) from the best of those, at Γ. Spin–orbit coupling and zero-point motion are left out. Charged cells have Kumagai and Oba's correction, and vertical levels that of Gake et al., both in our own code, with the film's dielectric constants from perturbation theory in r²SCAN, at Γ in one to three of its cells.", "known_error": "In our tests, mostly on vacancies, H and main-group guests in oxides and nitrides, a site's thermodynamic level in HSE06 moved by 0.05 eV in VASP at the same structures (root mean square), by 0.2 in a cell four times as large, and by 0.2 with 60% more starts, which moved a mean of six sites by 0.1. Most hardly moved, and a few by 1 eV or more. Those starts moved HSE06's vertical levels by 0.4 eV, and formation energies in both HSE06 and r²SCAN by 0.2, apart from two sites in Si₃N₄. Where we compared them, HSE06's gaps of such cells lay from about 1.5 eV under measured ones (SiO₂ and AlN) to about 1 over (Nb₂O₅), so whether a level near an edge is in a real film's gap isn't settled.", "check_against_measurements": "In HSE06, eleven vertical levels in amorphous oxides were 0.9 eV from measured absorption, photoemission and detrapping energies (root mean square), which misses our bar of 0.6, though an absorption also has the attraction that these leave out. The error in a change was 1.2 eV, against 2.1 for predicting none. HSE06's thermodynamic levels in two silicate glasses failed against redox potentials in melts: under 80% of pairs were in order, and changes were worse than predicting none. A melt compensates each charge and these cells don't, and the errors follow the defect's charge, by about 1 eV for each unit.", "definitions": "A level is the Fermi level at which two relaxed charges are equal in energy, whatever barrier lies between them. A vertical level keeps the atoms of its first charge, and has no attraction between electron and hole. Each method's edges are its own highest filled and lowest empty levels of the same cell with nothing added. They can be tail states, and they and the film's own traps can lie on the miscoordinated atoms that a fast quench leaves. U is the level at which a charge gains an electron less that at which it loses one. It is given only at sites where every carrier is on or beside the defect, and the spin on the Ti changes in both steps with no bond between anions made or broken, so its mean needn't be the difference of the mean levels. A carrier counts as spread if under about half of it lies in a sphere of 15 atoms' volume. So small a cell can't hold a shallow, hydrogen-like state. A state with no unpaired electron is spin-restricted. Each method has its own state of each charge, which is the lowest that it found, except that one with a spread carrier has to be 0.7 eV lower to count, and one with a carrier trapped elsewhere 0.5 eV. Charges that weren't tried can be lower, as the film itself can trap further carriers. A bond is any contact within 0.45 Å of the covalent radii's sum that no third atom bridges at over 80°. Formation energies have the Fermi level at the method's own valence edge, and exchange atoms with ω-Ti and hcp Hf. They leave out what the glass itself gained, where undoing the defect shows a gain. If the Ti held all the change, its formal valence would be the charge plus 4. An atom's spin or share is that in its Voronoi cell.", "charges_tried": ["+1", "0", "−1", "−2"], "site": "3 of 6", "place_angstrom": [2.03, 9.23, 1.51], "bonds_of_the_Hf_that_was_there_in_r2scan": "O at 2.08, O at 2.08, O at 2.10, O at 2.10, O at 2.15, O at 2.17, O at 2.29 Å", "the_host_cells_atoms_by_number_of_bonds_in_r2scan": {"Hf": {"5": 1, "6": 13, "7": 21, "8": 1}, "O": {"2": 1, "3": 49, "4": 21, "5": 1}}, "structure_before_relaxing_made_from_the_r2scan_host": {"lattice_angstrom": [[10.938, -0.028, -0.03], [-0.025, 11.198, -0.152], [-0.032, -0.155, 10.97]], "positions_angstrom": {"Hf1": [6.68, 6.66, 3.52], "Hf2": [5.98, 1.16, 1.39], "Hf3": [10.53, 9.28, 6.73], "Hf4": [8.79, 0.35, 9.76], "Hf5": [5.12, 8.15, 1.07], "Hf6": [5.06, 5.29, 9.14], "Hf7": [10.78, 1.2, 7.3], "Hf8": [0.88, 11.02, 4.26], "Hf9": [2.1, 4.07, 8.31], "Hf10": [7.64, 8.37, 9.2], "Hf11": [6.44, 10.15, 6.79], "Hf12": [2.28, 2.23, 1.56], "Hf13": [10.41, 8.07, 0.11], "Hf14": [1.04, 5.84, 5.53], "Hf15": [5.57, 2.1, 8.78], "Hf16": [10.15, 6.3, 8.27], "Hf17": [4.31, 5.18, 5.21], "Hf18": [4.87, 4.41, 1.29], "Hf19": [6.79, 6.37, 6.71], "Hf20": [10.22, 4.42, 2.96], "Hf21": [9.7, 7.99, 3.35], "Hf22": [2.2, 5.89, 10.92], "Hf23": [1.15, -0.02, 10.28], "Hf24": [4.48, 10.11, 9.85], "Hf25": [7.17, 3.62, 3.73], "Hf26": [3.73, 8.35, 4.34], "Hf27": [1.99, 2.65, 5.27], "Hf28": [8.8, 1.16, 4.87], "Hf29": [8.14, 5.59, 0.51], "Hf30": [3.17, 10.43, 6.83], "Hf31": [6.45, 10.24, 3.34], "Hf32": [9.12, 10.87, 1.59], "Hf33": [5.0, 1.33, 5.14], "Hf34": [8.44, 3.49, 8.12], "Hf35": [10.64, 3.07, 10.77], "O36": [4.13, 3.11, 4.81], "O37": [10.12, 0.3, 3.44], "O38": [2.72, 10.81, 8.86], "O39": [5.93, 8.7, 10.24], "O40": [3.45, 8.84, 10.97], "O41": [2.77, 8.72, 6.07], "O42": [6.44, 3.84, 8.11], "O43": [6.55, 6.6, 8.76], "O44": [6.88, 2.2, 5.1], "O45": [9.47, 10.98, 6.2], "O46": [2.85, 4.48, 1.15], "O47": [9.28, 4.02, 1.08], "O48": [10.67, 6.25, 3.95], "O49": [9.57, 6.83, 1.56], "O50": [7.49, 10.39, 8.51], "O51": [5.23, 0.78, 10.31], "O52": [7.72, 0.53, 11.42], "O53": [2.3, 9.81, 3.5], "O54": [0.19, 7.32, 6.65], "O55": [2.79, 6.46, 4.64], "O56": [10.61, 10.83, 8.56], "O57": [3.47, 7.97, 2.3], "O58": [5.57, 10.28, 1.34], "O59": [8.95, 9.64, -0.3], "O60": [5.37, 0.91, 7.2], "O61": [8.14, 7.46, 4.57], "O62": [7.1, 8.33, 7.02], "O63": [10.7, 9.17, 4.68], "O64": [1.09, 4.36, 10.06], "O65": [9.1, 3.02, 3.86], "O66": [0.47, 6.8, 9.77], "O67": [8.19, 9.33, 2.62], "O68": [4.89, 10.07, 5.2], "O69": [5.29, 7.09, 5.11], "O70": [1.27, 7.32, 1.15], "O71": [0.41, 4.92, 7.39], "O72": [1.51, 1.97, 10.61], "O73": [8.54, 5.43, 7.22], "O74": [4.37, 6.29, 0.14], "O75": [7.69, 0.67, 2.88], "O76": [10.01, 2.09, 9.04], "O77": [4.01, 3.38, 8.98], "O78": [9.32, 4.5, 9.63], "O79": [0.77, 4.07, 4.46], "O80": [5.13, 5.16, 3.13], "O81": [9.46, 8.28, 8.15], "O82": [4.26, 2.41, 1.27], "O83": [7.54, 1.86, 9.11], "O84": [6.68, 6.8, 1.4], "O85": [0.9, 9.48, -0.3], "O86": [7.26, 10.9, 5.1], "O87": [6.61, 5.03, 5.09], "O88": [9.15, 2.34, 6.62], "O89": [2.61, 4.49, 6.27], "O90": [5.66, 8.41, 3.12], "O91": [1.95, 1.58, 3.46], "O92": [3.05, 0.81, 5.67], "O93": [2.23, 11.33, 0.97], "O94": [5.2, 0.71, 3.31], "O95": [0.23, 1.56, 5.35], "O96": [3.02, 5.78, 8.99], "O97": [1.09, 10.68, 6.47], "O98": [4.92, 5.58, 7.08], "O99": [10.31, 0.84, 0.31], "O100": [0.56, 3.38, 1.78], "O101": [10.72, 9.29, 1.93], "O102": [6.3, 4.62, -0.23], "O103": [8.11, 5.24, 2.87], "O104": [4.79, 9.66, 7.92], "O105": [6.48, 3.09, 1.97], "O106": [8.74, 6.89, 10.13], "O107": [1.59, 2.31, 7.4], "Ti108": [2.03, 9.23, 1.51]}}, "gap_in_hse06_ev": 5.76, "gap_in_r2scan_ev": 4.62, "levels": [{"charges": "+1/0", "above_valence_edge_in_hse06_ev": 0.84, "below_conduction_edge_in_hse06_ev": 4.91, "above_valence_edge_in_r2scan_ev": 0.21, "notes_on_hse06": ["Here the spin changes on the atoms beside the Ti, and hardly on the Ti itself."]}, {"charges": "0/−1", "above_valence_edge_in_hse06_ev": 4.07, "below_conduction_edge_in_hse06_ev": 1.69, "above_valence_edge_in_r2scan_ev": 3.53}, {"charges": "−1/−2", "above_valence_edge_in_hse06_ev": 5.37, "below_conduction_edge_in_hse06_ev": 0.39, "above_valence_edge_in_r2scan_ev": 4.46}], "vertical_levels": [{"from_charge": "+1", "to_charge": "0", "above_valence_edge_in_hse06_ev": 2.63, "below_conduction_edge_in_hse06_ev": 3.12}, {"from_charge": "0", "to_charge": "−1", "above_valence_edge_in_hse06_ev": 5.21, "below_conduction_edge_in_hse06_ev": 0.55}, {"from_charge": "−1", "to_charge": "0", "above_valence_edge_in_hse06_ev": 2.91, "below_conduction_edge_in_hse06_ev": 2.85}, {"from_charge": "−2", "to_charge": "−1", "above_valence_edge_in_hse06_ev": 4.35, "below_conduction_edge_in_hse06_ev": 1.41}], "u_by_charge_in_hse06_ev": {"−1": 1.3}, "states_in_hse06": [{"charge": "+1", "unpaired_electrons": 1, "carriers": "on or beside the defect", "lowest_of_the_charges_tried_at_fermi_levels": "below 0.84 eV", "formation_energy_in_r2scan_ev": 1.36, "correction_included_in_hse06_ev": -0.06, "bonds_of_the_added_Ti": "O at 1.88, O at 1.89, O at 1.96, O at 1.98, O at 2.07, O at 2.14, O at 2.43 Å", "atoms_with_most_spin": [{"atom": "O57", "spin": 0.6, "from_the_added_atom_angstrom": 2.1, "bonds": "Ti at 2.07, Hf at 2.17, Hf at 2.26 Å"}, {"atom": "O70", "spin": 0.34, "from_the_added_atom_angstrom": 1.9, "bonds": "Ti at 1.88, Hf at 2.07, Hf at 2.50 Å"}], "other_minima": [{"uncorrected_energy_over_this_in_hse06_ev": 0.1, "unpaired_electrons": 1}], "unpaired_electrons_tried_in_either_method": [1], "starts": {"HSE06": 4, "r²SCAN": 13}, "largest_force_ev_per_angstrom": 0.039, "relaxed_positions_of_atoms_that_moved_over_0.15_angstrom": {"Hf8": [0.99, 11.24, 3.49], "Hf12": [2.3, 2.46, 1.54], "Hf23": [1.04, -0.06, 10.44], "Hf30": [3.04, 10.48, 6.95], "Hf32": [8.97, 10.85, 1.57], "O37": [10.03, 0.4, 3.3], "O38": [2.72, 10.85, 9.06], "O40": [3.46, 9.14, 11.21], "O53": [2.28, 9.65, 3.37], "O56": [10.56, 10.91, 8.77], "O57": [3.39, 7.78, 2.23], "O66": [0.46, 6.76, 9.95], "O70": [1.53, 7.38, 1.3], "O85": [1.0, 9.39, -0.18], "O90": [5.47, 8.38, 3.04], "O91": [2.1, 1.77, 3.43], "O93": [1.66, 11.28, 1.42], "O95": [0.42, 1.25, 5.28], "O97": [1.06, 10.57, 6.88]}}, {"charge": "0", "unpaired_electrons": 0, "lowest_of_the_charges_tried_at_fermi_levels": "above 0.84 eV and below 4.07 eV", "formation_energy_in_r2scan_ev": 1.57, "bonds_of_the_added_Ti": "O at 1.86, O at 1.92, O at 1.94, O at 1.96, O at 2.03, O at 2.43, O at 2.46 Å", "other_minima": [{"uncorrected_energy_over_this_in_hse06_ev": 0.17, "unpaired_electrons": 0}], "unpaired_electrons_tried_in_either_method": [0], "starts": {"HSE06": 3, "r²SCAN": 11}, "largest_force_ev_per_angstrom": 0.012, "relaxed_positions_of_atoms_that_moved_over_0.15_angstrom": {"Hf8": [1.0, 11.25, 3.42], "Hf12": [2.29, 2.42, 1.52], "Hf23": [1.06, -0.05, 10.43], "O37": [10.03, 0.43, 3.28], "O38": [2.72, 10.84, 9.05], "O40": [3.44, 9.06, 11.16], "O53": [2.24, 9.65, 3.35], "O56": [10.57, 10.92, 8.77], "O85": [1.02, 9.42, -0.17], "O88": [9.28, 2.34, 6.55], "O91": [2.13, 1.78, 3.46], "O93": [1.67, 11.42, 1.4], "O95": [0.43, 1.24, 5.27], "O97": [1.07, 10.56, 6.89], "O99": [10.21, 0.98, 0.31], "Ti108": [2.07, 9.0, 1.51]}}, {"charge": "−1", "unpaired_electrons": 1, "carriers": "on or beside the defect", "lowest_of_the_charges_tried_at_fermi_levels": "above 4.07 eV and below 5.37 eV", "formation_energy_in_r2scan_ev": 5.1, "correction_included_in_hse06_ev": 0.24, "bonds_of_the_added_Ti": "O at 2.02, O at 2.02, O at 2.04, O at 2.09, O at 2.09, O at 2.36, O at 2.41 Å", "atoms_with_most_spin": [{"atom": "Ti108", "spin": 0.87}], "unpaired_electrons_tried_in_either_method": [1], "starts": {"HSE06": 1, "r²SCAN": 14}, "largest_force_ev_per_angstrom": 0.043, "relaxed_positions_of_atoms_that_moved_over_0.15_angstrom": {"Hf3": [10.57, 9.23, 6.59], "Hf8": [1.08, 11.31, 3.41], "Hf12": [2.3, 2.45, 1.5], "O37": [10.07, 0.39, 3.29], "O38": [2.74, 10.85, 9.04], "O56": [10.59, 10.94, 8.76], "O88": [9.29, 2.33, 6.54], "O91": [2.19, 1.84, 3.45], "O92": [3.15, 0.82, 5.8], "O93": [1.72, 11.47, 1.38], "O95": [0.47, 1.26, 5.26], "O97": [1.09, 10.57, 6.87], "O99": [10.22, 0.98, 0.31], "Ti108": [2.0, 9.08, 1.54]}}, {"charge": "−2", "unpaired_electrons": 2, "carriers": "on or beside the defect", "lowest_of_the_charges_tried_at_fermi_levels": "above 5.37 eV", "formation_energy_in_r2scan_ev": 9.56, "correction_included_in_hse06_ev": 0.64, "bonds_of_the_added_Ti": "O at 2.12, O at 2.14, O at 2.15, O at 2.16, O at 2.20, O at 2.38, O at 2.44 Å", "atoms_with_most_spin": [{"atom": "Ti108", "spin": 1.56}], "other_minima": [{"uncorrected_energy_over_this_in_hse06_ev": 0.25, "unpaired_electrons": 0}, {"uncorrected_energy_over_this_in_hse06_ev": 0.51, "unpaired_electrons": 0}], "unpaired_electrons_tried_in_either_method": [0, 2], "starts": {"HSE06": 3, "r²SCAN": 16}, "largest_force_ev_per_angstrom": 0.025, "relaxed_positions_of_atoms_that_moved_over_0.15_angstrom": {"Hf3": [10.58, 9.22, 6.58], "Hf8": [1.13, 11.32, 3.38], "Hf12": [2.32, 2.47, 1.49], "O36": [4.2, 3.11, 4.95], "O37": [10.08, 0.38, 3.29], "O38": [2.76, 10.85, 9.03], "O56": [10.59, 10.96, 8.74], "O57": [3.45, 7.75, 2.3], "O60": [5.55, 0.95, 7.22], "O70": [1.13, 7.17, 1.19], "O84": [6.58, 6.66, 1.4], "O88": [9.29, 2.32, 6.53], "O91": [2.23, 1.87, 3.45], "O92": [3.17, 0.84, 5.85], "O93": [1.74, 11.53, 1.35], "O95": [0.49, 1.26, 5.25], "O97": [1.1, 10.55, 6.86], "O99": [10.23, 0.99, 0.31], "O101": [10.56, 9.27, 1.94], "Ti108": [1.95, 9.1, 1.55]}}]}